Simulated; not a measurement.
{"formula": "HgInPSe", "space_group": "R3m", "property": "surface energy and band edges", "of": {"face": "(0 1 -1 8)", "terminations": ["InSe, with P at 0.10 Å beneath it as cut", "Hg, with P at 0.14 Å beneath it as cut"]}, "method": {"name": "r²SCAN+rVV10 on a slab", "program": "dft"}, "notes": ["The cut breaks 2.0 Hg–P (2.47 Å), 2.0 Hg–Se (2.70 Å), 2.0 In–P (2.55 Å) and 2.0 In–Se (2.62 Å) bonds per nm², for the two new faces together.", "The slab's two sides differ, so its energy and stress are their means, and any pair of numbers is in the order of the terminations.", "The slab is bare and stoichiometric. A learned potential (PET-OMat) chose its cut.", "The values leave out spin–orbit coupling.", "The remaining notes are on the crystal's structure and ground state.", "The ground state's two gaps alone don't show whether spin–orbit coupling has inverted the bands."], "caution": "Some of these results are doubtful; see the notes after them.", "structure": {"cell": {"a": 4.213, "c": 21.064}, "sites": [["Hg", "3a", 0, 0, 0], ["In", "3a", 0, 0, 0.4868], ["P", "3a", 0, 0, 0.1171], ["Se", "3a", 0, 0, 0.6111]], "relaxed_in": "r²SCAN+rVV10", "starting_structure": "a calculated one, made by putting other elements into a structure from the Materials Project or the Crystallography Open Database and relaxing it with the learned potential PET-OMat", "slab": {"atoms": 40, "thickness_A": 21.4, "surface_cell": {"a": 4.21, "b": 12.0, "gamma": 90.0}}}, "values": {"mean_surface_energy_J_per_m2": null, "ionisation_energy_eV": null, "electron_affinity_eV": null}, "ground_state": {"method": "r²SCAN+rVV10", "program": "dft", "energy_above_hull_meV_per_atom": 29, "magnetic_order": "none"}, "notes_on_the_results": {"notes": ["As cut, the slab seems to have an electric field inside, from a polar cut or from charge that passes between its sides, and it wasn't relaxed. Another termination of this face needn't have one. Such a field tilts a slab's levels, and makes its energy depend on its thickness. So its figures are unreliable, and none is given as a value.", "The remaining notes are on the crystal's structure and ground state.", "In r²SCAN+rVV10, a gap as narrow as this crystal's is often half the real one, or less."], "on_the_method": {"known_error": "None applies, since it gives no value."}}, "run_times": {"this_property": ["The learned potential PET-OMat, first guess at the structure, which DFT may not use (4 atoms): 19 s on 4 vCPUs (AMD EPYC).", "The learned potential PET-OMat, screening and relaxations of candidate slabs, 4 runs (at most 128 atoms): from 52 s (1 face) to 2.3 min (12 faces) on 16 vCPUs, summing to 5.3 min.", "r²SCAN+rVV10 relaxation in a fixed cell (28 atoms, 12 k-points, cell with vacuum, 7 steps): 5.9 min on 4 vCPUs (Intel Xeon Platinum 8488C).", "r²SCAN+rVV10 relaxation in a fixed cell (40 atoms, 12 k-points, cell with vacuum, 7 steps): 6 s on one H100 GPU.", "r²SCAN+rVV10 relaxation in a fixed cell, 3 runs (cell with vacuum): from 32 s (16 atoms, 18 k-points, 6 steps) to 70 s (24 atoms, 18 k-points, 6 steps) on 16 vCPUs (AMD EPYC), summing to 2.9 min.", "r²SCAN+rVV10 single point, 14 runs: from 14 s (4 atoms, 256 k-points) to 6.1 min (32 atoms, 78 k-points, cell with vacuum) on 4 vCPUs, summing to 27 min.", "r²SCAN+rVV10 single point, 9 runs: from 18 s (16 atoms, 15 k-points, cell with vacuum) to 5.2 min (48 atoms, 56 k-points, cell with vacuum) on 16 vCPUs (AMD EPYC), summing to 15 min.", "r²SCAN+rVV10 single point, 2 runs (cell with vacuum): 6 s (40 atoms, 65 k-points) and 6 s (24 atoms, 104 k-points) on one H100 GPU.", "r²SCAN+rVV10 single point with band energies (40 atoms, 16 k-points, bands at 20 k-points, cell with vacuum): 55 s on 16 vCPUs (AMD EPYC).", "r²SCAN+rVV10 single point with band energies (4 atoms, 196 k-points, bands at 1 k-point): 12 s on 4 vCPUs (Intel Xeon Platinum 8259CL).", "HSE06 single point (4 atoms, 196 k-points): 15 s on 16 vCPUs (AMD EPYC).", "HSE06 single point with band energies (4 atoms, 196 k-points, bands at 3 k-points): 71 s on 16 vCPUs (Intel Xeon).", "HSE06 single point, 2 runs (cell with vacuum): 10 min (16 atoms, 15 k-points) and 14 min (28 atoms, 9 k-points) on 16 vCPUs (AMD EPYC).", "Together these used 15 vCPU-hours and 18 s of an H100.", "These runs were for 6 cuts of its faces together."]}}